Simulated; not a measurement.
{"formula": "C10H6Cu2N4", "space_group": "C2/c", "property": "spin–orbit splittings at the band edges", "method": {"name": "r²SCAN with spin–orbit coupling", "program": "dft", "known_error": "In our tests on 11 semiconductors with no atom heavier than tellurium, r²SCAN's split-off energies were typically 5% under the measured ones (in Carrier and Wei, arXiv:cond-mat/0403409), while its gaps are usually too narrow, and its spin splittings have had only one test against measurement (Sakano et al., arXiv:1205.3005)."}, "notes": ["The bands, and so the gap, were made self-consistent with spin–orbit coupling, with no atom moved.", "The crystal has an inversion, which with time reversal keeps every level twofold, so no band's spins are split.", "Coordinates of k are in the reciprocal axes of the conventional cell.", "The remaining notes are on the crystal's structure and ground state.", "The gap in r²SCAN+rVV10 is typically 20 to 30% too narrow, by our tests."], "structure": {"cell": {"a": 11.923, "b": 10.352, "c": 8.865, "beta": 115.93}, "sites": [["Cu", "8f", 0.1132, 0.0951, 0.4267], ["C", "8f", 0.0476, 0.5, 0.3333], ["C", "8f", 0.0478, 0.2683, 0.8327], ["C", "8f", 0.0879, 0.3779, 0.4086], ["C", "8f", 0.0956, 0.3824, 0.9158], ["C", "8f", 0.1414, 0.0267, 0.6308], ["N", "8f", 0.0445, 0.2677, 0.3315], ["N", "8f", 0.1453, 0.0231, 0.2515], ["H", "8f", 0.0833, 0.1767, 0.8946], ["H", "8f", 0.157, 0.3705, 0.5384], ["H", "8f", 0.1693, 0.3834, 0.043]], "relaxed_in": "r²SCAN+rVV10", "starting_structure": "a measured one from the Crystallography Open Database"}, "values": {"r²SCAN_gap_without_the_coupling_eV": 1.61, "r²SCAN_gap_with_the_coupling_eV": 1.6, "valence_top_at": "near k = (0.13, 0.38, −0.46)", "conduction_bottom_at": "Γ", "valence_spin_splitting_meV": 0, "valence_spin_splitting_coefficient_α_eV_Å": 0, "conduction_spin_splitting_meV": 0, "conduction_spin_splitting_coefficient_α_eV_Å": 0}, "ground_state": {"method": "r²SCAN+rVV10", "program": "dft", "energy_above_hull_meV_per_atom": 284, "magnetic_order": "none"}, "notes_on_the_results": {"notes": ["Without the coupling, neither edge is a threefold level that lies clear of the other bands, so no split-off energy is given.", "The remaining notes are on the crystal's structure and ground state.", "Its volume ends 6% smaller than in the measured structure from which it began. The calculation leaves out thermal and zero-point expansion."]}, "run_times": {"this_property": ["r²SCAN single point (44 atoms, 18 k-points): 13 s on 4 vCPUs (AMD EPYC).", "r²SCAN single point (44 atoms, 100 k-points): 14 s on 16 vCPUs (AMD EPYC).", "r²SCAN single point with band energies, 3 runs (44 atoms, 18 k-points): from 11 s (bands at 30 k-points) to 16 s (bands at 66 k-points) on 16 vCPUs (AMD EPYC), summing to 41 s.", "r²SCAN+SOC single point with band energies (44 atoms, 18 k-points, with a search for the band edges over many further k-points): 33 s on 16 vCPUs (AMD EPYC).", "Together these used 24 vCPU-minutes."]}}